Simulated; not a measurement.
{"formula": "Mg2Ag9Al4", "space_group": "P-3m1", "property": "electric field gradients and quadrupole couplings", "method": {"name": "r²SCAN", "program": "dft", "known_error": "In our tests on 74 crystals, 83 quadrupole couplings of various elements lay typically 10% from the measured ones, and within 25% four times in five, though small ones can be far off."}, "notes": ["The gradients are for atoms at rest. Vzz is the tensor's principal value of largest size. A coupling is the size of eQVzz/h, for the isotope's tabulated quadrupole moment Q (Stone, IAEA, INDC(NDS)-0833, 2021). A site's number counts its element's sites in the structure's order."], "caution": "Some of these results are doubtful; see the notes after them.", "structure": {"cell": {"a": 4.566, "c": 14.15}, "sites": [["Mg", "2d", "1/3", "2/3", 0.2637], ["Ag", "1a", 0, 0, 0], ["Ag", "2c", 0, 0, 0.1931], ["Ag", "2c", 0, 0, 0.3909], ["Ag", "2d", "1/3", "2/3", 0.0688], ["Ag", "2d", "1/3", "2/3", 0.4618], ["Al", "2d", "1/3", "2/3", 0.6513], ["Al", "2d", "1/3", "2/3", 0.8654]], "relaxed_in": "r²SCAN", "starting_structure": "a calculated one from the Alexandria database"}, "values": {"sites": {"Mg": {"Vzz_1e21_V_per_m2": -0.41, "asymmetry": 0.0, "isotope": "25Mg", "quadrupole_coupling_size_MHz": 1.99, "highest_NQR_line_MHz": 0.596}, "Ag1": {"Vzz_1e21_V_per_m2": -1.27, "asymmetry": 0.0}, "Ag2": {"Vzz_1e21_V_per_m2": -2.79, "asymmetry": 0.0}, "Ag3": {"Vzz_1e21_V_per_m2": 0.55, "asymmetry": 0.0}, "Ag4": {"Vzz_1e21_V_per_m2": 2.57, "asymmetry": 0.0}, "Ag5": {"Vzz_1e21_V_per_m2": 3.8, "asymmetry": 0.0}, "Al1": {"Vzz_1e21_V_per_m2": 0.64, "asymmetry": 0.0, "Vzz_axis": "along c (towards a neighbouring Ag)", "isotope": "27Al", "quadrupole_coupling_size_MHz": 2.28, "highest_NQR_line_MHz": 0.684}, "Al2": {"Vzz_1e21_V_per_m2": 0.77, "asymmetry": 0.0, "Vzz_axis": "along c (along its bonds to Ag and Al)", "isotope": "27Al", "quadrupole_coupling_size_MHz": 2.75, "highest_NQR_line_MHz": 0.824}}}, "ground_state": {"method": "r²SCAN", "program": "dft", "energy_above_hull_meV_per_atom": 66, "magnetic_order": "none"}, "notes_on_the_results": {"notes": ["At Al1, a coarser mesh of k-points changes the gradient by 6%.", "By Löwdin's projections, Al1's p orbital along the axis of Vzz holds 0.90 electrons, and the two across it 1.04 each on average; Al2's p orbital along the axis of Vzz holds 0.89 electrons, and the two across it 1.01 each on average. These counts move charge from anions to cations, so they compare only between sites with like neighbours, and to about 0.03 electron. In our tests an imbalance of under 0.2 electron followed the gradient poorly.", "At Mg, Ag1, Ag2, Ag3, Ag4 and Ag5, a coarser mesh of k-points may change the gradient by up to a quarter, or by 0.04 × 10²¹ V/m² where it is small."]}, "run_times": {"this_property": ["r²SCAN single point with electric field gradients, 2 runs (15 atoms): 11 s (450 k-points) and 15 s (960 k-points) on 16 vCPUs (Intel Xeon).", "r²SCAN single point (15 atoms, 450 k-points): 23 s on 16 vCPUs (Intel Xeon).", "Together these used 13 vCPU-minutes."]}}